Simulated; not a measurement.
{"formula": "K2Ge(IO3)6", "space_group": "R-3", "property": "lattice thermal conductivity", "of": {"temperature_K": 300}, "method": {"name": "the phonons' Boltzmann equation with three-phonon, four-phonon and isotope scattering, and wave-like tunnelling between branches, on forces from r²SCAN", "program": "The DFT code, phono3py 4.13 and FourPhonon 1.3, with our own scripts for the force constants", "known_error": "In our test of r²SCAN near 300 K on 44 crystals that are bonded in three dimensions, it lay typically 13% above single crystals' measured values and 50% above polycrystals', and one in ten was off by a factor of 2."}, "notes": ["The conductivity is a mean over directions, for the perfect lattice as it is at 0 K, whether or not that survives to this temperature.", "The force constants were fitted to the forces in 52 randomly displaced supercells, with Born charges found by perturbation theory with r²SCAN.", "The strongest bonds set the cubic forces' share, which says little of a loosely held atom.", "The carriers' medians are weighted by the heat that each mode carries, and that of the free path needn't be the product of the other two. These medians follow whichever modes still carry the heat, so more scattering can raise them.", "Branches are counted from the lowest at each wavevector.", "The phonons' mesh has 375 wavevectors, and a listed mode's share of the heat is that of all its equivalent wavevectors together. The modes nearest Γ also stand for the longer waves that the mesh misses, so their shares, and those of the lowest frequencies, depend on the mesh.", "Tunnelling between branches is in the conductivity, and is left out of the shares of the heat and of the medians.", "An element's sites are numbered in the order in which the structure lists them.", "Wavevectors q are in the reciprocal axes of the conventional cell.", "The values leave out spin–orbit coupling.", "The remaining notes are on the crystal's structure and ground state.", "The gap in r²SCAN is typically 20 to 30% too narrow, by our tests."], "structure": {"cell": {"a": 11.167, "c": 11.394}, "sites": [["K", "6c", 0, 0, 0.3244], ["Ge", "3a", 0, 0, 0], ["I", "18f", 0.0208, 0.4104, 0.7742], ["O", "18f", 0.0532, 0.5716, 0.3611], ["O", "18f", 0.0641, 0.5362, 0.1205], ["O", "18f", 0.0794, 0.1556, 0.1013]], "relaxed_in": "r²SCAN", "starting_structure": "a measured one from the Crystallography Open Database"}, "values": {"conductivity_W_per_m_K": 1.6, "conductivity_by_axis_W_per_m_K": {"a": 1.7, "b": 1.7, "c": 1.4}, "isotopically_pure_conductivity_W_per_m_K": 1.6, "conductivity_in_100_nm_grains_W_per_m_K": 1.3, "conductivity_by_axis_within_one_100_nm_grain_W_per_m_K": {"a": 1.4, "b": 1.4, "c": 1.2}, "frequency_below_which_heat_is_carried_in_100_nm_grains_cm-1": {"50%": 44, "90%": 197}, "percent_of_heat_by_the_lowest_three_branches_in_100_nm_grains": 62, "lattice_thermal_diffusivity_mm2_per_s": 0.75, "isochoric_heat_capacity_MJ_per_m3_K": 2.12, "heat_carriers": {"median_free_path_nm": 14, "median_speed_km_per_s": 2.0, "median_lifetime_ps": 6.5, "percent_of_heat_capacity_that_carries_half_the_heat": 0.86}, "frequency_below_which_heat_is_carried_cm-1": {"50%": 38, "90%": 160}, "percent_of_heat_by_frequency_cm-1": {"0 to 50": 65, "50 to 100": 16, "100 to 150": 8, "150 to 200": 3, "200 to 250": 1, "250 to 300": 2, "300 to 350": 2, "over 350": 4}, "percent_of_heat_by_branch": {"1": 24, "2": 25, "3": 20, "4": 1, "5": 3, "6": 2, "7 to 81": 25}, "modes_that_carry_the_most_heat": [{"branch": 3, "at": "q = (1/5, 0, 0)", "equivalent_wavevectors": 6, "frequency_cm-1": 26, "speed_km_per_s": 3.6, "lifetime_ps": 20, "percent_of_heat": 6.1}, {"branch": 2, "at": "q = (1/5, 0, 0)", "equivalent_wavevectors": 6, "frequency_cm-1": 16, "speed_km_per_s": 2.5, "lifetime_ps": 32, "percent_of_heat": 5.0}, {"branch": 1, "at": "q = (1/5, 0, 0)", "equivalent_wavevectors": 6, "frequency_cm-1": 13, "speed_km_per_s": 2.0, "lifetime_ps": 32, "percent_of_heat": 3.2}, {"branch": 1, "at": "q = (0, 1/5, 1/5)", "equivalent_wavevectors": 6, "frequency_cm-1": 20, "speed_km_per_s": 2.6, "lifetime_ps": 21, "percent_of_heat": 3.0}, {"branch": 3, "at": "q = (1/5, 0, 1/5)", "equivalent_wavevectors": 6, "frequency_cm-1": 33, "speed_km_per_s": 3.4, "lifetime_ps": 12, "percent_of_heat": 3.0}, {"branch": 3, "at": "q = (0, 1/5, 1/5)", "equivalent_wavevectors": 6, "frequency_cm-1": 30, "speed_km_per_s": 3.3, "lifetime_ps": 10, "percent_of_heat": 2.3}, {"branch": 2, "at": "q = (0, 1/5, 1/5)", "equivalent_wavevectors": 6, "frequency_cm-1": 21, "speed_km_per_s": 2.3, "lifetime_ps": 18, "percent_of_heat": 2.0}, {"branch": 2, "at": "q = (1/5, 0, 1/5)", "equivalent_wavevectors": 6, "frequency_cm-1": 21, "speed_km_per_s": 2.4, "lifetime_ps": 16, "percent_of_heat": 1.9}], "heat_capacity_weighted_anharmonic_linewidth_percent_of_frequency": 2.6, "cubic_forces_at_classical_thermal_displacements_percent_of_harmonic": 16, "four_phonon_percent_of_heat_carrying_phonons_scattering": 7, "tunnelling_percent_of_conductivity": 23}, "ground_state": {"method": "r²SCAN", "program": "dft", "energy_above_hull_meV_per_atom": 0, "magnetic_order": "none"}, "notes_on_the_results": {"notes": ["The conductivity would be 6% higher without four-phonon scattering, and unchanged in the relaxation-time approximation.", "Our own correction for the longest sound waves, which phono3py's mesh samples poorly, gives 11% of the conductivity.", "The grains' walls are taken to scatter every phonon. The conductivity in grains includes 0.36 W/(m K) of tunnelling, which was calculated again with the walls' scattering added to the modes' widths. The values by axis within one grain include tunnelling.", "Tunnelling isn't calculated again for the mean values without four-phonon scattering and with one isotope of each element, but is held at 0.36 W/(m K).", "By the fitted force constants, the lowest optical mode at Γ is 59 cm⁻¹, moving the atoms mostly perpendicular to c, with 73% of its kinetic energy on I and 27% on O (16% on O3); and the lowest mode of the waves that double the cell, at q = (1/2, 0, 1/2), is 37 cm⁻¹, moving the atoms mostly perpendicular to c, with 60% of its kinetic energy on I and 24% on O (11% on O3). Under 40 cm⁻¹ the fit can be off by tens of cm⁻¹, and can hide a weak instability. A mode can be low because its atoms are heavy, so these shares needn't show which atom is held most loosely.", "A separate calculation of its harmonic spectrum, by frozen waves, found no imaginary mode at its own wavevectors."]}, "run_times": {"this_property": ["Drawing of randomly displaced supercells: 2 s on 4 vCPUs (AMD EPYC).", "r²SCAN single point, 56 runs: from 10 s (81 atoms, 4 k-points) to 48 s (135 atoms, 2×2×2 k-mesh) on 16 vCPUs (AMD EPYC), summing to 18 min.", "r²SCAN DFPT permittivity and Born charges with their ground state (27 atoms, 3×3×3 k-mesh, further k-points of its own for the field's response): 32 s on 16 vCPUs (AMD EPYC).", "phono3py and FourPhonon, phonon Boltzmann transport with three-phonon scattering and randomly sampled four-phonon processes, after a fit of force constants to given forces (27 atoms, 375 three-phonon q-points): 14 min on 16 vCPUs (AMD EPYC).", "Together these used 8.7 vCPU-hours."]}}